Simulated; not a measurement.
{"series": "H going under PtSi(011)", "what_changes": "the coverage", "about": "These values are gathered from the members' own records, and the series may have further members that aren't given here. A pair of members is compared in the methods that have both. The methods disagree on it if two put it in opposite orders, each by more than any stated margin, and it's otherwise too close to tell if one is within that margin. Signs are counted likewise. A percentage is null where the mean size is within the margin. Agreement between methods doesn't show that they're right.", "quantities": [{"quantity": "the shallow state's energy over that on the face, in eV", "methods_and_checks": ["Plane-wave PAW DFT in VASP 6.6.1, with its usual datasets at 450 eV. rev-vdW-DF2 made the structures, from the proposals of the learned potential PET-MAD. RPBE, BEEF-vdW and r²SCAN+rVV10 are single points on those, with all lengths scaled to each one's own lattice. The face is an ideal one, in a small cell with no other defect, and energies are electronic unless they say otherwise. The shallow zone is the first 2 to 3 Å under the face, and the deep one the next as many. The values are for one atom going under, while any others stay on the face. Our check against measurements, mostly quoted ones, had only lone atoms in pure metals, with no halogen and only two on a lattice site. It added the interstitials' zero-point energies. For the deepest H's energy against the enthalpy of solution in the bulk, in 14 cases (H), rev-vdW-DF2 was off by a mean 0.11 eV (24% of their mean size), and by 21% in the changes between them, which met our mark. The first figure is 42% in RPBE, 52% in BEEF-vdW and 23% in r²SCAN+rVV10. For the face's state against the deepest, beside the enthalpy of segregation, in 15 cases (C, S, Si and H), rev-vdW-DF2 was off by a mean 0.29 eV (23% of their mean size), and by 56% in the changes between them, which missed our mark. The first figure is 25% in RPBE, 25% in BEEF-vdW and 30% in r²SCAN+rVV10. Those on a lattice site were off by 0.70 eV (50%) and 0.75 eV (79%), against measurements that we had marked beforehand as weak. For the barriers against measured ones, most of which are of diffusion in the bulk and were set beside the inner hop's, in 15 cases (C, H, N and O), rev-vdW-DF2 was off by a mean 0.24 eV (18% of their mean size), and by 34% in the changes between them, which missed our mark. The first figure is 17% in RPBE, 19% in BEEF-vdW and 19% in r²SCAN+rVV10."], "members": [{"member": "1.3 on each nm²", "note": "The state on the face may be a magnet, as its test with spin gave no usable energy. The shallow state has one of the film's atoms 1.4 Å off its site, so its energy includes that rearrangement. The top before the deep state isn't on PET-MAD's lowest route, which gave none in DFT, so it may be too high. The path has a hump, at which no saddle was found.", "rev-vdW-DF2": 1.54, "RPBE": 1.55, "BEEF-vdW": 1.65, "r²SCAN+rVV10": 1.62}, {"member": "10.1 on each nm²", "note": "The state on the face isn't the lowest that was found. A structure with two guests bonded lies 0.09 eV lower, in rev-vdW-DF2 on the structures' mesh, and such structures weren't sought for themselves.", "rev-vdW-DF2": 1.15, "RPBE": 1.04, "BEEF-vdW": 1.06, "r²SCAN+rVV10": 1.18}], "agreement": {"margin": 0.05, "all methods": {"on_each_member's_sign": {"agree": 2, "disagree": 0}, "on_each_pair's_order": {"agree": 1, "disagree": 0}}, "RPBE against rev-vdW-DF2": {"on_each_member's_sign": {"agree": 2, "disagree": 0}, "on_each_pair's_order": {"agree": 1, "disagree": 0}, "mean_difference": -0.05, "mean_absolute_difference_as_percent_of_the_mean_size": 4.5, "mean_absolute_difference_in_changes_between_members_as_percent_of_their_mean_size": 30.8}, "BEEF-vdW against rev-vdW-DF2": {"on_each_member's_sign": {"agree": 2, "disagree": 0}, "on_each_pair's_order": {"agree": 1, "disagree": 0}, "mean_difference": 0.01, "mean_absolute_difference_as_percent_of_the_mean_size": 7.4, "mean_absolute_difference_in_changes_between_members_as_percent_of_their_mean_size": 51.3}, "r²SCAN+rVV10 against rev-vdW-DF2": {"on_each_member's_sign": {"agree": 2, "disagree": 0}, "on_each_pair's_order": {"agree": 1, "disagree": 0}, "mean_difference": 0.055, "mean_absolute_difference_as_percent_of_the_mean_size": 4.1, "mean_absolute_difference_in_changes_between_members_as_percent_of_their_mean_size": 12.8}}}, {"quantity": "the deep state's energy over that on the face, in eV", "methods_and_checks": ["Plane-wave PAW DFT in VASP 6.6.1, with its usual datasets at 450 eV. rev-vdW-DF2 made the structures, from the proposals of the learned potential PET-MAD. RPBE, BEEF-vdW and r²SCAN+rVV10 are single points on those, with all lengths scaled to each one's own lattice. The face is an ideal one, in a small cell with no other defect, and energies are electronic unless they say otherwise. The shallow zone is the first 2 to 3 Å under the face, and the deep one the next as many. The values are for one atom going under, while any others stay on the face. Our check against measurements, mostly quoted ones, had only lone atoms in pure metals, with no halogen and only two on a lattice site. It added the interstitials' zero-point energies. For the deepest H's energy against the enthalpy of solution in the bulk, in 14 cases (H), rev-vdW-DF2 was off by a mean 0.11 eV (24% of their mean size), and by 21% in the changes between them, which met our mark. The first figure is 42% in RPBE, 52% in BEEF-vdW and 23% in r²SCAN+rVV10. For the face's state against the deepest, beside the enthalpy of segregation, in 15 cases (C, S, Si and H), rev-vdW-DF2 was off by a mean 0.29 eV (23% of their mean size), and by 56% in the changes between them, which missed our mark. The first figure is 25% in RPBE, 25% in BEEF-vdW and 30% in r²SCAN+rVV10. Those on a lattice site were off by 0.70 eV (50%) and 0.75 eV (79%), against measurements that we had marked beforehand as weak. For the barriers against measured ones, most of which are of diffusion in the bulk and were set beside the inner hop's, in 15 cases (C, H, N and O), rev-vdW-DF2 was off by a mean 0.24 eV (18% of their mean size), and by 34% in the changes between them, which missed our mark. The first figure is 17% in RPBE, 19% in BEEF-vdW and 19% in r²SCAN+rVV10."], "members": [{"member": "1.3 on each nm²", "note": "The state on the face may be a magnet, as its test with spin gave no usable energy. The shallow state has one of the film's atoms 1.4 Å off its site, so its energy includes that rearrangement. The top before the deep state isn't on PET-MAD's lowest route, which gave none in DFT, so it may be too high. The path has a hump, at which no saddle was found.", "rev-vdW-DF2": 2.02, "RPBE": 2.02, "BEEF-vdW": 2.15, "r²SCAN+rVV10": 2.23}, {"member": "10.1 on each nm²", "note": "The state on the face isn't the lowest that was found. A structure with two guests bonded lies 0.09 eV lower, in rev-vdW-DF2 on the structures' mesh, and such structures weren't sought for themselves.", "rev-vdW-DF2": 1.28, "RPBE": 1.18, "BEEF-vdW": 1.25, "r²SCAN+rVV10": 1.37}], "agreement": {"margin": 0.05, "all methods": {"on_each_member's_sign": {"agree": 2, "disagree": 0}, "on_each_pair's_order": {"agree": 1, "disagree": 0}}, "RPBE against rev-vdW-DF2": {"on_each_member's_sign": {"agree": 2, "disagree": 0}, "on_each_pair's_order": {"agree": 1, "disagree": 0}, "mean_difference": -0.05, "mean_absolute_difference_as_percent_of_the_mean_size": 3.0, "mean_absolute_difference_in_changes_between_members_as_percent_of_their_mean_size": 13.5}, "BEEF-vdW against rev-vdW-DF2": {"on_each_member's_sign": {"agree": 2, "disagree": 0}, "on_each_pair's_order": {"agree": 1, "disagree": 0}, "mean_difference": 0.05, "mean_absolute_difference_as_percent_of_the_mean_size": 4.8, "mean_absolute_difference_in_changes_between_members_as_percent_of_their_mean_size": 21.6}, "r²SCAN+rVV10 against rev-vdW-DF2": {"on_each_member's_sign": {"agree": 2, "disagree": 0}, "on_each_pair's_order": {"agree": 1, "disagree": 0}, "mean_difference": 0.15, "mean_absolute_difference_as_percent_of_the_mean_size": 9.1, "mean_absolute_difference_in_changes_between_members_as_percent_of_their_mean_size": 16.2}}}, {"quantity": "the barrier from the face to the shallow state, in eV", "methods_and_checks": ["Plane-wave PAW DFT in VASP 6.6.1, with its usual datasets at 450 eV. rev-vdW-DF2 made the structures, from the proposals of the learned potential PET-MAD. RPBE, BEEF-vdW and r²SCAN+rVV10 are single points on those, with all lengths scaled to each one's own lattice. The face is an ideal one, in a small cell with no other defect, and energies are electronic unless they say otherwise. The shallow zone is the first 2 to 3 Å under the face, and the deep one the next as many. The values are for one atom going under, while any others stay on the face. Our check against measurements, mostly quoted ones, had only lone atoms in pure metals, with no halogen and only two on a lattice site. It added the interstitials' zero-point energies. For the deepest H's energy against the enthalpy of solution in the bulk, in 14 cases (H), rev-vdW-DF2 was off by a mean 0.11 eV (24% of their mean size), and by 21% in the changes between them, which met our mark. The first figure is 42% in RPBE, 52% in BEEF-vdW and 23% in r²SCAN+rVV10. For the face's state against the deepest, beside the enthalpy of segregation, in 15 cases (C, S, Si and H), rev-vdW-DF2 was off by a mean 0.29 eV (23% of their mean size), and by 56% in the changes between them, which missed our mark. The first figure is 25% in RPBE, 25% in BEEF-vdW and 30% in r²SCAN+rVV10. Those on a lattice site were off by 0.70 eV (50%) and 0.75 eV (79%), against measurements that we had marked beforehand as weak. For the barriers against measured ones, most of which are of diffusion in the bulk and were set beside the inner hop's, in 15 cases (C, H, N and O), rev-vdW-DF2 was off by a mean 0.24 eV (18% of their mean size), and by 34% in the changes between them, which missed our mark. The first figure is 17% in RPBE, 19% in BEEF-vdW and 19% in r²SCAN+rVV10."], "members": [{"member": "1.3 on each nm²", "note": "The state on the face may be a magnet, as its test with spin gave no usable energy. The shallow state has one of the film's atoms 1.4 Å off its site, so its energy includes that rearrangement. The top before the deep state isn't on PET-MAD's lowest route, which gave none in DFT, so it may be too high. The path has a hump, at which no saddle was found.", "rev-vdW-DF2": 1.97, "RPBE": 2.02, "BEEF-vdW": 2.15, "r²SCAN+rVV10": 2.21}, {"member": "10.1 on each nm²", "note": "The state on the face isn't the lowest that was found. A structure with two guests bonded lies 0.09 eV lower, in rev-vdW-DF2 on the structures' mesh, and such structures weren't sought for themselves.", "rev-vdW-DF2": 1.37, "RPBE": 1.32, "BEEF-vdW": 1.37, "r²SCAN+rVV10": 1.5}], "agreement": {"margin": 0.05, "all methods": {"on_each_member's_sign": {"agree": 2, "disagree": 0}, "on_each_pair's_order": {"agree": 1, "disagree": 0}}, "RPBE against rev-vdW-DF2": {"on_each_member's_sign": {"agree": 2, "disagree": 0}, "on_each_pair's_order": {"agree": 1, "disagree": 0}, "mean_difference": 0.0, "mean_absolute_difference_as_percent_of_the_mean_size": 3.0, "mean_absolute_difference_in_changes_between_members_as_percent_of_their_mean_size": 16.7}, "BEEF-vdW against rev-vdW-DF2": {"on_each_member's_sign": {"agree": 2, "disagree": 0}, "on_each_pair's_order": {"agree": 1, "disagree": 0}, "mean_difference": 0.09, "mean_absolute_difference_as_percent_of_the_mean_size": 5.4, "mean_absolute_difference_in_changes_between_members_as_percent_of_their_mean_size": 30.0}, "r²SCAN+rVV10 against rev-vdW-DF2": {"on_each_member's_sign": {"agree": 2, "disagree": 0}, "on_each_pair's_order": {"agree": 1, "disagree": 0}, "mean_difference": 0.185, "mean_absolute_difference_as_percent_of_the_mean_size": 11.1, "mean_absolute_difference_in_changes_between_members_as_percent_of_their_mean_size": 18.3}}}, {"quantity": "the barrier from the shallow state to the deep state, in eV", "methods_and_checks": ["Plane-wave PAW DFT in VASP 6.6.1, with its usual datasets at 450 eV. rev-vdW-DF2 made the structures, from the proposals of the learned potential PET-MAD. RPBE, BEEF-vdW and r²SCAN+rVV10 are single points on those, with all lengths scaled to each one's own lattice. The face is an ideal one, in a small cell with no other defect, and energies are electronic unless they say otherwise. The shallow zone is the first 2 to 3 Å under the face, and the deep one the next as many. The values are for one atom going under, while any others stay on the face. Our check against measurements, mostly quoted ones, had only lone atoms in pure metals, with no halogen and only two on a lattice site. It added the interstitials' zero-point energies. For the deepest H's energy against the enthalpy of solution in the bulk, in 14 cases (H), rev-vdW-DF2 was off by a mean 0.11 eV (24% of their mean size), and by 21% in the changes between them, which met our mark. The first figure is 42% in RPBE, 52% in BEEF-vdW and 23% in r²SCAN+rVV10. For the face's state against the deepest, beside the enthalpy of segregation, in 15 cases (C, S, Si and H), rev-vdW-DF2 was off by a mean 0.29 eV (23% of their mean size), and by 56% in the changes between them, which missed our mark. The first figure is 25% in RPBE, 25% in BEEF-vdW and 30% in r²SCAN+rVV10. Those on a lattice site were off by 0.70 eV (50%) and 0.75 eV (79%), against measurements that we had marked beforehand as weak. For the barriers against measured ones, most of which are of diffusion in the bulk and were set beside the inner hop's, in 15 cases (C, H, N and O), rev-vdW-DF2 was off by a mean 0.24 eV (18% of their mean size), and by 34% in the changes between them, which missed our mark. The first figure is 17% in RPBE, 19% in BEEF-vdW and 19% in r²SCAN+rVV10."], "members": [{"member": "1.3 on each nm²", "note": "The state on the face may be a magnet, as its test with spin gave no usable energy. The shallow state has one of the film's atoms 1.4 Å off its site, so its energy includes that rearrangement. The top before the deep state isn't on PET-MAD's lowest route, which gave none in DFT, so it may be too high. The path has a hump, at which no saddle was found.", "rev-vdW-DF2": 0.75, "RPBE": 0.76, "BEEF-vdW": 0.76, "r²SCAN+rVV10": 0.91}, {"member": "10.1 on each nm²", "note": "The state on the face isn't the lowest that was found. A structure with two guests bonded lies 0.09 eV lower, in rev-vdW-DF2 on the structures' mesh, and such structures weren't sought for themselves.", "rev-vdW-DF2": 0.38, "RPBE": 0.39, "BEEF-vdW": 0.4, "r²SCAN+rVV10": 0.44}], "agreement": {"margin": 0.05, "all methods": {"on_each_member's_sign": {"agree": 2, "disagree": 0}, "on_each_pair's_order": {"agree": 1, "disagree": 0}}, "RPBE against rev-vdW-DF2": {"on_each_member's_sign": {"agree": 2, "disagree": 0}, "on_each_pair's_order": {"agree": 1, "disagree": 0}, "mean_difference": 0.01, "mean_absolute_difference_as_percent_of_the_mean_size": 1.8, "mean_absolute_difference_in_changes_between_members_as_percent_of_their_mean_size": 0.0}, "BEEF-vdW against rev-vdW-DF2": {"on_each_member's_sign": {"agree": 2, "disagree": 0}, "on_each_pair's_order": {"agree": 1, "disagree": 0}, "mean_difference": 0.015, "mean_absolute_difference_as_percent_of_the_mean_size": 2.7, "mean_absolute_difference_in_changes_between_members_as_percent_of_their_mean_size": 2.7}, "r²SCAN+rVV10 against rev-vdW-DF2": {"on_each_member's_sign": {"agree": 2, "disagree": 0}, "on_each_pair's_order": {"agree": 1, "disagree": 0}, "mean_difference": 0.11, "mean_absolute_difference_as_percent_of_the_mean_size": 19.5, "mean_absolute_difference_in_changes_between_members_as_percent_of_their_mean_size": 27.0}}}]}